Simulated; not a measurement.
{"formula": "CuCrZrS4", "space_group": "P2", "property": "magnetic ground state among collinear orders", "method": {"name": "r²SCAN", "program": "dft", "known_error": "On insulators without a U in our tests, it told rightly whether a magnet has a net moment or is an antiferromagnet in 124 of 135, missed measured ordered moments by 0.4 μB on average, and gave an order to 9 of 22 that really have none. Its competing phases and elements may have used any of our builds. Put on one zero, their energies agreed within 0.13 meV per atom in nine of ten, but about one magnetic run in fifty ended in another state."}, "notes": ["The moments are spins alone, and a site's is that within a sphere whose radius is about 0.4 of its atom's shortest bond.", "A label such as Cr1 counts that element's sites, in the structure's order."], "caution": "Some of these results are doubtful; see the notes after them.", "structure": {"cell": {"a": 5.971, "b": 7.225, "c": 6.11, "beta": 97.44}, "sites": [["Cu", "1a", 0, 0, 0], ["Cu", "1a", 0, 0.4538, 0], ["Cr", "1c", 0.5, 1.0709, 0], ["Cr", "1d", 0.5, 0.326, 0.5], ["Zr", "1c", 0.5, 0.557, 0], ["Zr", "1d", 0.5, 0.8336, 0.5], ["S", "2e", 0.2554, 0.83, 0.8149], ["S", "2e", 0.2544, 0.5629, 0.3113], ["S", "2e", 0.2624, 0.3065, 0.7976], ["S", "2e", 0.2696, 0.0846, 0.2959]], "relaxed_in": "r²SCAN", "starting_structure": "a calculated one from the Materials Project"}, "values": {"magnetic_order": "antiferromagnetic", "kind_of_order_is_decided_in_this_method": true, "net_moment_μB_per_formula_unit": 0.0, "site_moments_μB": {"Cr1": [2.71, -2.71], "Cr2": [2.78, -2.78], "S4": [0.03, -0.03]}, "list_of_orders": [{"order": "the ground state's order (spins opposed in none of the Cr1–Cr2 pairs at 3.57 Å, none of the Cr1–Cr1 pairs at 5.97 Å and all of the Cr1–Cr2 pairs at 6.19 Å)", "energy_meV_per_magnetic_atom": -2.6}, {"order": "spins opposed in none of the Cr1–Cr2 pairs at 3.57 Å, all of the Cr1–Cr1 pairs at 5.97 Å and all of the Cr1–Cr2 pairs at 6.19 Å", "energy_meV_per_magnetic_atom": -1.6}, {"order": "parallel spins", "energy_meV_per_magnetic_atom": 0}, {"order": "spins opposed in all of the Cr1–Cr2 pairs at 3.57 Å, none of the Cr1–Cr1 pairs at 5.97 Å and none of the Cr1–Cr2 pairs at 6.19 Å", "energy_meV_per_magnetic_atom": 11.5}]}, "ground_state": {"method": "r²SCAN", "program": "dft", "energy_above_hull_meV_per_atom": 76}, "notes_on_the_results": {"notes": ["By their coarse meshes of k-points, the list's energies can be several meV off.", "The crystal's relaxation moved far from the starting structure.", "The crystal lies 76 meV per atom above another structure of this formula, one from the Materials Project in space group Imma.", "Spins are parallel out to 6.11 Å, and opposed in all of the Cr1–Cr2 pairs at 6.19 Å and in none at 6.61 Å. The spins form (010) layers 1.8 to 5.4 Å apart, two up and two down.", "This is the lowest state found from 14 collinear starts. The list's distances and energies, per Cr, are from rougher runs with fewer k-points, on the structure relaxed from parallel spins. With the full k-points, and relaxed only where that promised a gain, this state lies 2.5 meV per Cr below parallel spins. Relaxing this order promised next to no gain, so its structure is the one to which the parallel start relaxed. The list leaves out further states, from +0.9 up.", "Without a U, the gap in r²SCAN of a compound with moments on an open d shell can be several times too narrow."]}}